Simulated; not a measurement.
{"formula": "Si3N4", "space_group": "P31c", "property": "point defect", "of": {"defect": "interstitial Zn"}, "method": {"name": "r²SCAN supercell at one k-point, searched from several starting structures in PBEsol, corrected for its size, and set against HSE06's band edges, with the energies of the states that are stable or nearly so from a larger supercell of 168 atoms", "program": "VASP 6.6.1, with our DFT code for the band edges and the permittivity, and pydefect 0.10.1 for the correction", "known_error": "This sort of defect wasn't checked systematically, but donors' levels deeper than 0.1 eV were 0.4 eV from measured ones on average, and anion vacancies' 0.6 eV; formation energies were 0.5 eV off for Schottky and Frenkel pairs, nearly all in halides, and a like calculation of neutral oxygen vacancies was 0.8 eV off; those tests had no larger supercell."}, "notes": ["Charges from +2 to −4 were calculated, in a supercell of 84 atoms whose images lie 9.6 Å apart. There, at one mean-value k-point, away from Γ, VASP relaxed 31 defect structures with PBEsol, and then, with r²SCAN, the best at each charge that the defect held. A relaxation stops, often at its first step in the second functional, once it is predicted to gain under 4 meV more in the first or 8 meV in the second, and that gain is counted. One that runs out of steps may have up to 50 meV left. The size correction (after Kumagai and Oba) uses a static permittivity of 7.6 to 7.8 by axis.", "The remaining notes are on the crystal's structure and ground state.", "The gap in r²SCAN is typically 20 to 30% too narrow, by our tests."], "caution": "Some of these results are doubtful; see the notes after them.", "values": {"host_band_gap_eV": 6.13, "stable_charges": [2, 1, 0, -2], "further_charges_may_be_stable": true, "transition_levels": [{"charges": "+2/+1", "above_valence_band_eV": 2.73, "below_conduction_band_eV": 3.41}, {"charges": "+1/0", "above_valence_band_eV": 3.47, "below_conduction_band_eV": 2.66}, {"charges": "0/-2", "above_valence_band_eV": 5.51, "below_conduction_band_eV": 0.62}], "formation_energy_with_fermi_level_at_valence_band_top_eV": {"+2": -2.27, "+1": 0.45, "0": 3.92, "-1": 9.51, "-2": 14.95, "-3": 21.31, "-4": 27.42}, "formation_energy_with_fermi_level_in_mid_gap_eV": 3.52, "growth_for_these_energies": {"favours_the_defect": "most", "chemical_potentials_from_elements_at_0_K_eV": {"Zn": 0.0}, "in_equilibrium_with": ["elemental Zn"]}, "unpaired_electrons": {"+2": 0, "+1": 1, "0": 0, "-2": 0}, "capture_of_a_carrier": {"charge_before": 2, "captures": "electron", "zero_phonon_line_eV": 3.41, "relaxation_energy_eV": 1.05, "mean_phonon_energy_meV": 64, "huang_rhys_factor": 16.5, "classical_barrier_to_nonradiative_capture_eV": 1.32, "emission_peak_if_radiative_eV": 2.36, "emission_width_at_300_K_eV": 0.66}}, "structure": {"cell": {"a": 7.752, "c": 5.62}, "sites": [["Si", "6c", 0.082, 0.5125, 0], ["Si", "6c", 0.0863, 0.8329, 0.2921], ["N", "2a", 0, 0, 0.2927], ["N", "2b", "1/3", "2/3", 0.9444], ["N", "6c", 0.0034, 0.6852, 0.0386], ["N", "6c", 0.0455, 0.3902, 0.2727]], "relaxed_in": "r²SCAN", "starting_structure": "a calculated one from the Materials Project"}, "ground_state": {"method": "r²SCAN", "program": "our DFT code", "energy_above_hull_meV_per_atom": 0, "magnetic_order": "none"}, "notes_on_the_results": {"notes": ["Aligned by the mean electrostatic potential, HSE06's valence-band top lies 0.70 eV below r²SCAN's, and its conduction-band bottom 0.10 eV above r²SCAN's, whose gap is 5.33 eV with the supercell's settings. Unless it is said below, a deep level stays put while those edges move, so its depth changes by that edge's shift.", "With r²SCAN, VASP also relaxed the states that are stable or nearly so in a larger supercell, of 168 atoms whose images lie 13.4 Å apart, and corrected them likewise. That changed their energies by +0.02 eV at +2, 0.00 eV at +1, −0.01 eV at 0, +0.03 eV at −1, +0.08 eV at −2, +0.19 eV at −3 and +0.31 eV at −4. The results include those changes, while the structures, the relaxation that follows a capture and any other state's energy are the first cell's. Counting from the valence-band top, the first cell alone gave (+2/+1) at 2.75 eV; (+1/0) at 3.47 eV; (0/−2) at 5.47 eV; (−2/−4) at 6.12 eV.", "The level (0/−2) takes more than one electron at once, but there the charge −1 lies 0.08 eV higher, so near that a negative U isn't shown.", "At a charge of +2, it has 4 N at 2.13 to 2.46 Å. At a charge of +1, with one unpaired electron and 59% of the atoms' spin on one Zn, it has 1 N at 2.16 Å. At a charge of 0, it has 7 N at 2.43 to 2.78 Å and 3 Si at 2.80 Å. At a charge of −2, it has 2 Si at 2.36 Å and 3 N at 2.39 to 2.76 Å.", "At a charge of −4 it or the atoms near it can rearrange, but the best such structure that was found misses being stable by 0.20 eV where it comes nearest: it has 3 Si at 2.41 Å and 1 N at 2.46 Å.", "At a charge of +2 the defect can capture an electron from the conduction-band bottom, which frees 3.41 eV. The atoms then move, by 2.1 amu^½ Å in mass-weighted distance, and give 1.05 eV to phonons, so the emission peaks at 2.36 eV. Of that relaxation, 0.22 eV is the correction for the cell's size, mostly for the ions' polarisation beyond it. The motion and its forces are only those within the cell. By the forces that set off that motion, the phonons' mean energy is 64 meV, and so the Huang–Rhys factor is 17. That makes the band 0.61 eV wide at half its height in the cold, and 0.66 eV at 300 K. The two states' parabolas cross 1.3 eV up, which is the classical barrier to capture without light. Any error in HSE06's gap passes into these energies. Stiff modes rule the phonons' mean energy, so the Huang–Rhys factor is a lower bound. The electron is taken from its band's edge, though by this method it first traps itself in this crystal, by 0.36 eV, which would lower the zero-phonon line by as much. In our tests in GaN, this method's emission peaks were 0.15 to 0.9 eV too low.", "With the Fermi level less than 1.14 eV above the valence-band top its energy is below zero, so it would form until it had pushed the Fermi level back.", "The size correction reaches 2.7 eV in the first supercell, so the energy at a charge of −4 is less sure. Each charge's spin was chosen at a k-point that splits degenerate levels, and in PBEsol unless another came close there, so a higher one may be the true one. Only its likeliest places were calculated, so a lower one may have been missed. Only the nearest neighbours are listed, so longer bonds may be left out. HSE06 often makes so wide a gap too narrow, by a few tenths of an eV or, in the widest, by over 2 eV, so levels may lie further from one edge or both than is given, and one just inside the true gap may be missed. The edges' error also passes into the formation energies of charged states, and of those with a shallow or localised carrier.", "Another form of this crystal is 3 meV per atom lower, so this one may be unstable to a distortion that this supercell can't hold.", "The functionals r²SCAN, HSE06 and DD-RSH-CAM agree that this defect can turn positive (a donor level) or negative (an acceptor level), but not on its charges: in r²SCAN and HSE06 it is stable at a charge of +2, +1, 0 and −2; in DD-RSH-CAM at +2, +1, 0, −2 and −4. A level counts here however deep it is, and needn't dope the crystal. Further charges may be stable in r²SCAN. Of the levels that can be compared, (+2/+1) differs most: r²SCAN, HSE06 and DD-RSH-CAM put it 45%, 44% and 48% of the way up their gaps, and differ by 4% of the gap. These results aren't independent: each hybrid starts from r²SCAN's structures and spins and tries no other charge, and r²SCAN takes HSE06's band edges.", "Across a series of dopants between the atoms in this crystal, r²SCAN, HSE06 and DD-RSH-CAM agree on the trend of the levels that all three give as values. Among 6 dopants, 23 pairs of those levels have the same charges and lie at least 5% of the gap apart in some functional, and all three put 23 of these pairs in the same order. That leaves out any level that one of them doesn't settle, on which they may agree less. On whether a dopant can turn positive, negative, both or neither anywhere in the gap, they agree for 6 of the 6 whose stable charges all three give."]}, "run_times": {"this_property": ["Our DFT code, r²SCAN single point (28 atoms, 36 k-points): 8 s on 4 vCPUs (AMD EPYC).", "Our DFT code, HSE06 single point with band energies (28 atoms, 24 k-points, bands at 1 k-point): 51 s on 16 vCPUs (AMD EPYC).", "Our DFT code, r²SCAN single point with band energies (28 atoms, 80 k-points, bands at 4 k-points): 10 s on 4 vCPUs (AMD EPYC).", "Our DFT code, r²SCAN DFPT Γ-point phonons, permittivity and Born charges with their ground state (28 atoms, 36 k-points, further k-points of its own for the field's response): 52 s on 16 vCPUs (AMD EPYC).", "pydefect, finite-size charge corrections, 39 runs: 1 to 4 s each on 4 vCPUs (AMD EPYC), summing to 96 s.", "Its runs, timed or not, include those on the perfect crystal, and any on an element, but not those behind its hull of competing phases."]}}